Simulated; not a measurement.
{"formula": "LaCo4Si", "space_group": "Cmmm", "property": "relaxed structure and formation energy", "method": {"name": "r²SCAN", "program": "dft", "known_error": "On magnetic metals in our tests, it missed measured formation enthalpies by 0.08 eV per atom and volumes by 2% on average. Its competing phases and elements may have used any of our builds. Put on one zero, their energies agreed within 0.13 meV per atom in nine of ten, but about one magnetic run in fifty ended in another state."}, "notes": ["A learned potential took the relaxation's first steps, and DFT finished it. No distortion of lower symmetry was looked for, except any that an order of spins or orbitals brings, so the crystal may be unstable against one.", "The hull is built from a list of measured and predicted phases of these elements, in the same method. Most of those were relaxed by a learned potential and then loosely by DFT, which in a few left the potential's cell as it was.", "In our tests the cohesive energies of 22 transition metals missed by 0.4 eV per atom on average, and a compound carries its elements' errors in proportion.", "The states at the Fermi level are averaged over about 0.1 eV.", "A label such as Co1 counts that element's sites, in the structure's order.", "The formation energy is relative to double hcp La, ferromagnetic fcc Co (lower in r²SCAN than its usual form) and diamond Si.", "Our list of phases has no other structure of this formula, so none was compared.", "r²SCAN puts the magnetic metals Cr, Fe and Co too low in energy beside many of their compounds, so one that has been made can seem unstable, most of all where that element is among its competing phases. In our tests, the formation energies of CoSb, Co₂P, Zr₂Co, HfCo₂, FeGe, FeSi and Cr₃Si lay about 0.1 to 0.2 eV per atom above measured ones, but those of Pt's alloys with Cr or Fe (CrPt₃, FePt, FePt₃ and Fe₃Pt) lay about as far below.", "r²SCAN can give a metal moments that are too large, or that the real one lacks, and can choose the wrong order."], "values": {"formation_energy_eV_per_atom": -0.177, "energy_above_hull_meV_per_atom": 144, "cohesive_energy_eV_per_atom": 4.76, "band_gap_eV": 0.0, "states_at_fermi_level_per_eV_per_atom": 0.59, "unenhanced_sommerfeld_coefficient_mJ_per_K2_per_mol_of_atoms": 1.38, "density_g_per_cm3": 7.56, "volume_Å3_per_atom": 14.74, "magnetic_order": "antiferromagnetic", "kind_of_order_is_decided_in_this_method": true, "net_moment_μB_per_formula_unit": 0.0, "dimensions_of_bonding": 3, "is_polar": false, "nearest_neighbours_Å": {"Co–Co": 2.43, "Co–Si": 2.53, "La–Co": 2.76}, "neighbours": {"La": "14 Co (2 at 2.76, 4 at 3.03 and 8 at 3.21 Å), 4 Si at 3.25 Å and 2 La at 3.94 Å", "Co1": "6 Co (4 at 2.43 and 2 at 2.58 Å), 2 Si at 2.53 Å and 4 La at 3.21 Å [icosahedron]", "Co2": "6 Co (4 at 2.43 and 2 at 2.83 Å), 2 Si at 2.53 Å and 3 La (1 at 2.76 and 2 at 3.03 Å)", "Si": "8 Co at 2.53 Å and 4 La at 3.25 Å [icosahedron]"}, "shortest_distances_of_other_pairs_Å": {"Si–Si": 3.94}, "lowest_mixture_of_other_formulas": [{"formula": "LaCoSi", "space_group": "P4/nmm", "share_of_atoms": 0.5, "formation_energy_eV_per_atom": -0.642, "structure_is_from": "the Materials Project"}, {"formula": "Co", "share_of_atoms": 0.5}], "energy_above_that_mixture_meV_per_atom": 144}, "structure": {"cell": {"a": 5.16, "b": 8.696, "c": 3.942}, "sites": [["La", "2a", 0, 0, 0], ["Co", "4f", 0.25, 0.25, 0.5], ["Co", "4i", 0, 0.3173, 0], ["Si", "2c", 0.5, 0, 0.5]], "relaxed_in": "r²SCAN", "before_relaxation": {"source": "a guess, made by putting other elements into another crystal's structure, and relaxing or resizing it with learned potentials", "space_group": "Cmmm", "cell": {"a": 5.158, "b": 8.792, "c": 3.879}, "sites": [["La", "2a", 0, 0, 0], ["Co", "4f", 0.25, 0.25, 0.5], ["Co", "4i", 0, 0.3379, 0], ["Si", "2c", 0.5, 0, 0.5]]}}, "run_times": {"relaxation_and_ground_state": ["The learned potential PET-OMat, first guess at the structure, which DFT may not use (6 atoms): 8 s on 4 vCPUs (AMD EPYC).", "r²SCAN single point, 19 runs: from 14 s (6 atoms, 96 k-points, spin-polarised) to 93 s (6 atoms, 360 k-points, spin-polarised, light settings) on 4 vCPUs (Intel Xeon), summing to 14 min.", "r²SCAN single point, 6 runs (12 atoms, spin-polarised): from 12 s (180 k-points, light settings) to 19 s (504 k-points) on 16 vCPUs (Intel Xeon), summing to 95 s.", "r²SCAN relaxation, 5 runs (spin-polarised): from 21 s (6 atoms, 504 k-points, 7 steps) to 68 s (12 atoms, 240 k-points, 13 steps) on 16 vCPUs (Intel Xeon), summing to 3.4 min.", "r²SCAN single point (6 atoms, 360 k-points, spin-polarised, light settings): 5.9 min on 4 vCPUs (Intel Xeon).", "r²SCAN single point with band energies (12 atoms, 504 k-points, bands at 236 k-points, spin-polarised): 40 s on 16 vCPUs (Intel Xeon).", "Together these used 2.9 vCPU-hours."]}}